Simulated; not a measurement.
{"formula": "Ca2PtAl4Ge2", "space_group": "I4/mmm", "property": "relaxed structure and formation energy", "method": {"name": "r²SCAN", "program": "dft", "known_error": "On alloys and other crystals with few anions or none in our tests, it missed measured formation enthalpies by 0.05 eV per atom and volumes by 1.5% on average. Its competing phases and elements may have used one too. Put on one zero, their energies agreed within 0.13 meV per atom in nine of ten, but about one magnetic run in fifty ended in another state."}, "notes": ["A learned potential took the relaxation's first steps, and DFT finished it. No distortion of lower symmetry was looked for, except any that an order of spins or orbitals brings, so the crystal may be unstable against one.", "The values with spin–orbit coupling rest on a further run, with no atom moved. All the others leave it out.", "The hull is built from a list of measured and predicted phases of these elements, in the same method. Most of those were relaxed by a learned potential and then loosely by DFT, which in a few left the potential's cell as it was.", "In our tests the cohesive energies of 22 transition metals missed by 0.4 eV per atom on average, and a compound carries its elements' errors in proportion.", "The states at the Fermi level are averaged over about 0.1 eV.", "The formation energy is relative to fcc Ca, fcc Pt, fcc Al and diamond Ge.", "Our list of phases has no other structure of this formula, so none was compared."], "structure": {"cell": {"a": 4.245, "c": 19.912}, "sites": [["Ca", "4e", 0, 0, 0.1871], ["Pt", "2a", 0, 0, 0], ["Al", "8g", 0, 0.5, 0.0689], ["Ge", "4e", 0, 0, 0.3453]], "relaxed_in": "r²SCAN", "before_relaxation": {"source": "a calculated one, made by putting other elements into a structure from the Materials Project or the Crystallography Open Database and relaxing it with the learned potential PET-OMat", "space_group": "I4/mmm", "cell": {"a": 4.282, "c": 20.054}, "sites": [["Ca", "4e", 0, 0, 0.187], ["Pt", "2a", 0, 0, 0], ["Al", "8g", 0, 0.5, 0.0692], ["Ge", "4e", 0, 0, 0.3448]]}}, "values": {"formation_energy_eV_per_atom": -0.761, "energy_above_hull_meV_per_atom": 0, "cohesive_energy_eV_per_atom": 4.31, "band_gap_eV": 0.0, "states_at_fermi_level_per_eV_per_atom": 0.19, "unenhanced_sommerfeld_coefficient_mJ_per_K2_per_mol_of_atoms": 0.45, "density_g_per_cm3": 4.89, "volume_Å3_per_atom": 19.93, "magnetic_order": "none", "formation_energy_with_spin_orbit_eV_per_atom": -0.761, "band_gap_with_spin_orbit_eV": 0.0, "states_at_fermi_level_with_spin_orbit_per_eV_per_atom": 0.19, "dimensions_of_bonding": 3, "is_polar": false, "nearest_neighbours_Å": {"Pt–Al": 2.53, "Al–Ge": 2.73, "Ca–Ge": 3.07}, "neighbours": {"Ca": "5 Ge (4 at 3.07 and 1 at 3.15 Å), 4 Al at 3.17 Å, 1 Pt at 3.73 Å and 4 Ca at 3.91 Å", "Pt": "8 Al at 2.53 Å [cube]", "Al": "2 Pt at 2.53 Å, 2 Ge at 2.73 Å, 5 Al (1 at 2.74 and 4 at 3.00 Å) and 2 Ca at 3.17 Å", "Ge": "4 Al at 2.73 Å and 5 Ca (4 at 3.07 and 1 at 3.15 Å)"}, "lowest_mixture_of_other_formulas": [{"formula": "Ca2Pt3Al9", "space_group": "Cmcm", "share_of_atoms": 0.444, "formation_energy_eV_per_atom": -0.869}, {"formula": "CaAl2Ge2", "space_group": "P-3m1", "share_of_atoms": 0.238, "formation_energy_eV_per_atom": -0.481, "structure_is_from": "the Materials Project"}, {"formula": "CaGe", "space_group": "Cmcm", "share_of_atoms": 0.191, "formation_energy_eV_per_atom": -0.757, "structure_is_from": "the Materials Project"}, {"formula": "CaPtAl4Ge2", "space_group": "R-3m", "share_of_atoms": 0.127, "formation_energy_eV_per_atom": -0.675, "structure_is_by_analogy": true}], "energy_above_that_mixture_meV_per_atom": -30}, "notes_on_the_results": {"notes": ["No moments survive from a start with parallel spins.", "It has no gap, as the valence and conduction bands overlap, by at least 0.27 eV.", "With spin–orbit coupling it has no gap, as the valence and conduction bands overlap by at least 0.22 eV. Without it there is none, as they overlap by at least 0.27 eV. The two overlaps come from different k-points, so a change in them needn't all be the coupling's."]}, "run_times": {"relaxation_and_ground_state": ["r²SCAN single point, 4 runs (9 atoms): from 9 s (243 k-points, light settings) to 16 s (64 k-points, spin-polarised) on 4 vCPUs (AMD EPYC), summing to 53 s.", "r²SCAN relaxation (9 atoms, 243 k-points, 5 steps): 21 s on 4 vCPUs (AMD EPYC).", "r²SCAN single point with band energies, 2 runs (9 atoms, 243 k-points): 8 s (bands at 388 k-points) and 9 s (bands at 119 k-points) on 16 vCPUs (AMD EPYC).", "r²SCAN single point with band energies, 2 runs (9 atoms, 243 k-points, bands at 21 k-points): 12 to 13 s each on 4 vCPUs (AMD EPYC).", "r²SCAN single point with density of states (9 atoms, 147 k-points, 1,176-point k-mesh for the density of states): 25 s on 4 vCPUs (AMD EPYC).", "r²SCAN+SOC single point with density of states (9 atoms, 147 k-points, 1,176-point k-mesh for the density of states): 39 s on 16 vCPUs (AMD EPYC).", "r²SCAN+SOC single point with band energies (9 atoms, 147 k-points, bands at 10 k-points): 9 s on 16 vCPUs (AMD EPYC).", "Together these used 26 vCPU-minutes."]}}